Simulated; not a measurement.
{"formula": "Ac2IrBr", "space_group": "R-3m", "property": "plasma frequency and Fermi velocity", "method": {"name": "r²SCAN+rVV10", "program": "The DFT code and BoltzTraP2 26.3.1", "known_error": "In our tests on 28 metals, its plasma frequencies missed the measured ones by 13% in the median and were mostly too high, most of all in the magnets Fe and FeSn, at 1.7 and 2.6 times the measured."}, "notes": ["BoltzTraP2 interpolated the bands from 1248 irreducible k-points. The sums over the Fermi surface are at 300 K, without spin–orbit coupling. The plasma frequency is Drude's, unscreened. All electrons are taken to have one mean free path λ, which isn't calculated. Correlations that make electrons heavier are left out."], "values": {"plasma_frequency_eV": 2.33, "rms_fermi_velocity_1e5_m_per_s": 5.19, "resistivity_times_mean_free_path_1e-16_ohm_m2": 48.9, "lowest_plasma_frequency_eV": 0.93, "highest_plasma_frequency_eV": 2.77, "resistivity_times_mean_free_path_along_best_axis_1e-16_ohm_m2": 35.0, "resistivity_times_mean_free_path_along_worst_axis_1e-16_ohm_m2": 239}, "structure": {"cell": {"a": 4.321, "c": 24.405}, "sites": [["Ac", "6c", 0, 0, 0.2679], ["Ir", "3a", 0, 0, 0], ["Br", "3b", 0, 0, 0.5]], "relaxed_in": "r²SCAN+rVV10", "starting_structure": "a calculated one from the Alexandria database"}, "ground_state": {"method": "r²SCAN+rVV10", "program": "dft", "energy_above_hull_meV_per_atom": 0, "magnetic_order": "none"}, "notes_on_the_results": {"notes": ["The plasma frequency is 2.77 eV in the ab plane and 0.93 along c, with a root mean square of 2.33. On their own k-mesh, these sums have 0.25 states per eV and atom at the Fermi level.", "The resistivity times λ is 35.0 × 10⁻¹⁶ Ω m² in the ab plane and 239 along c, with a harmonic mean of 48.9."]}, "run_times": {"this_property": ["r²SCAN+rVV10 single point with band energies, 2 runs (4 atoms, 392 k-points): 24 s (bands at 66 k-points) and 26 s (bands at 169 k-points) on 4 vCPUs (Intel Xeon).", "r²SCAN+rVV10 single point with band energies, 5 runs (4 atoms, 392 k-points): from 11 s to 46 s (both of those: bands at 320 k-points) on 16 vCPUs, summing to 99 s.", "BoltzTraP2, band interpolation and Boltzmann transport, 4 runs (4 atoms, 2 bands): from 3 s (66 irreducible k-points) to 11 s (1,248 irreducible k-points) on 4 vCPUs (AMD EPYC), summing to 22 s.", "Together these used 31 vCPU-minutes."]}}